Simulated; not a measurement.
{"formula": "La3Ru4Ge4", "space_group": "I-43m", "property": "Mössbauer parameters", "of": {"nucleus": "99Ru"}, "method": {"name": "r²SCAN", "program": "dft", "known_error": "In our tests its isomer shifts missed 11 measured ones by 0.06 mm/s on average, of a range of 1.9."}, "notes": ["The parameters are for atoms at rest. Velocities are for the γ ray of 89.4 keV. The coupling is eQVzz, for the excited level's tabulated quadrupole moment Q of +231 mb (Stone, IAEA, INDC(NDS)-0833, 2021).", "The isomer shift is against Ru metal, from the density at the nucleus by a straight line that is fitted to the measured shifts of 11 sites. Four of those are complex ions, which we calculated in salts of our own choice. We haven't compared this nucleus's calculated couplings with measured ones."], "structure": {"cell": {"a": 7.665}, "sites": [["La", "6b", 0, 0.5, 0.5], ["Ru", "8c", 0.129, 0.129, 0.129], ["Ge", "8c", 0.3107, 0.3107, 0.3107]], "relaxed_in": "r²SCAN", "starting_structure": "a calculated one from the Alexandria database"}, "values": {"sites": {"Ru": {"isomer_shift_mm_per_s": -0.35, "quadrupole_coupling_mm_per_s": -0.16, "Vzz_1e21_V_per_m2": -2.04, "asymmetry": 0, "Vzz_axis": "along ⟨111⟩ (towards a neighbouring Ge)"}}}, "ground_state": {"method": "r²SCAN", "program": "dft", "energy_above_hull_meV_per_atom": 47, "magnetic_order": "none"}, "notes_on_the_results": {"notes": ["By Löwdin's projections, Ru's d orbitals hold 7.43 electrons, and dxy + dx²−y² − (dxz + dyz)/2 − dz² is +0.09, with z along the axis of Vzz. These counts move charge from anions to cations, so they compare only between sites with like neighbours, and to about 0.03 electron. A positive imbalance makes Vzz more positive, but uneven p orbitals, which aren't counted, often outweigh it."]}, "run_times": {"this_property": ["r²SCAN single point with electric field gradients, 2 runs (11 atoms): 20 s (8×8×8 k-mesh) and 32 s (10×10×10 k-mesh) on 4 vCPUs (AMD EPYC).", "r²SCAN single point (11 atoms, 8×8×8 k-mesh): 27 s on 4 vCPUs (AMD EPYC).", "Together these used 5.3 vCPU-minutes."]}}